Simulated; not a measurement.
{"formula": "MgPd2In4", "space_group": "R-3m", "property": "plasma frequency and Fermi velocity", "method": {"name": "r²SCAN", "program": "The DFT code and BoltzTraP2 26.3.1", "known_error": "In our tests on 28 metals, its plasma frequencies missed the measured ones by 13% in the median and were mostly too high, most of all in the magnets Fe and FeSn, at 1.7 and 2.6 times the measured."}, "notes": ["BoltzTraP2 interpolated the bands from 391 irreducible k-points. The sums over the Fermi surface are at 300 K, without spin–orbit coupling. The plasma frequency is Drude's, unscreened. All electrons are taken to have one mean free path λ, which isn't calculated. Correlations that make electrons heavier are left out."], "structure": {"cell": {"a": 4.481, "c": 27.47}, "sites": [["Mg", "3a", 0, 0, 0], ["Pd", "6c", 0, 0, 0.0978], ["In", "6c", 0, 0, 0.1996], ["In", "6c", 0, 0, 0.3975]], "relaxed_in": "r²SCAN", "starting_structure": "a calculated one from the Alexandria database"}, "values": {"plasma_frequency_eV": 6.52, "rms_fermi_velocity_1e5_m_per_s": 9.66, "resistivity_times_mean_free_path_1e-16_ohm_m2": 11.7, "lowest_plasma_frequency_eV": 4.76, "highest_plasma_frequency_eV": 7.25, "resistivity_times_mean_free_path_along_best_axis_1e-16_ohm_m2": 9.73, "resistivity_times_mean_free_path_along_worst_axis_1e-16_ohm_m2": 19.7}, "ground_state": {"method": "r²SCAN", "program": "dft", "energy_above_hull_meV_per_atom": 67, "magnetic_order": "none"}, "notes_on_the_results": {"notes": ["The plasma frequency is 7.25 eV in the ab plane and 4.76 along c, with a root mean square of 6.52. On their own k-mesh, these sums have 0.40 states per eV and atom at the Fermi level.", "The resistivity times λ is 9.73 × 10⁻¹⁶ Ω m² in the ab plane and 19.7 along c, with a harmonic mean of 11.7."]}, "run_times": {"this_property": ["r²SCAN single point with band energies, 2 runs (7 atoms, 338 k-points): 13 s (bands at 60 k-points) and 19 s (bands at 144 k-points) on 4 vCPUs (AMD EPYC).", "r²SCAN single point with band energies, 3 runs (7 atoms, 338 k-points): from 11 s to 14 s (both of those: bands at 320 k-points) on 16 vCPUs (AMD EPYC), summing to 38 s.", "BoltzTraP2, band interpolation and Boltzmann transport, 3 runs (7 atoms, 6 bands): from 13 s (144 irreducible k-points) to 15 s (391 irreducible k-points) on 4 vCPUs (AMD EPYC), summing to 42 s.", "Together these used 15 vCPU-minutes."]}}